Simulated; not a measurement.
{"formula": "Sr6TiO8", "space_group": "Fm-3m", "property": "point defect", "of": {"defect": "Ti vacancy"}, "method": {"name": "r²SCAN supercell at one k-point, searched from several starting structures in PBEsol, corrected for its size, and set against HSE06's band edges", "program": "VASP 6.6.1, with our DFT code for the band edges and the permittivity, our DFT code for the search for higher spins, and pydefect 0.10.1 for the correction", "known_error": "This sort of defect wasn't checked systematically, but donors' levels deeper than 0.1 eV were 0.4 eV from measured ones on average, and anion vacancies' 0.6 eV, and localised holes were up to 0.8 eV too deep; formation energies were 0.5 eV off for Schottky and Frenkel pairs, nearly all in halides, and a like calculation of neutral oxygen vacancies was 0.8 eV off."}, "notes": ["At a charge of −2 or above, the vacancy's holes can bond the anions around it in many ways. So further starting structures brought those anions together, or moved one towards the empty site. The most promising new structures, if any, were also relaxed in r²SCAN, and count where it finds them clearly lower. A still lower one isn't ruled out.", "The remaining notes are on the crystal's structure and ground state.", "In a wide-gap oxide of Ti, V, Nb, Ta, Mo or W, the gap in r²SCAN is typically 0 to 15% below the measured edge of absorption, by our tests."], "caution": "Some of these results are doubtful; see the notes after them.", "values": {"host_band_gap_eV": 4.75, "stable_charges": null, "transition_levels": [{"charges": "+2/+1", "above_valence_band_eV": null, "below_conduction_band_eV": null}, {"charges": "+1/0", "above_valence_band_eV": null, "below_conduction_band_eV": null}, {"charges": "0/-2", "above_valence_band_eV": null, "below_conduction_band_eV": null}, {"charges": "-2/-3", "above_valence_band_eV": null, "below_conduction_band_eV": null}, {"charges": "-3/-4", "above_valence_band_eV": 2.18, "below_conduction_band_eV": 2.57, "kind": "hole localised at the defect"}], "formation_energy_with_fermi_level_at_valence_band_top_eV": {"+2": null, "+1": 4.02, "0": null, "-1": 6.36, "-2": null, "-3": 8.95, "-4": null}, "formation_energy_with_fermi_level_in_mid_gap_eV": null, "growth_for_these_energies": {"favours_the_defect": "most", "chemical_potentials_from_elements_at_0_K_eV": {"Ti": -9.32}, "in_equilibrium_with": ["the phases into which the crystal would decompose, in its place", "O₂ gas at 1000 K and 1 bar", "solid SrO from the Materials Project", "solid Sr₂TiO₄ from the Materials Project"]}, "opposite_growth": {"chemical_potentials_from_elements_at_0_K_eV": {"Ti": -0.14}, "in_equilibrium_with": ["the phases into which the crystal would decompose, in its place", "solid SrO from the Materials Project", "solid Sr₂TiO₄ from the Materials Project", "solid Ti₃O from the Materials Project"], "adds_to_formation_energy_eV": 9.18}, "unpaired_electrons": {"+2": 2, "+1": 1, "0": 0, "-2": null, "-3": null, "-4": null}}, "structure": {"cell": {"a": 10.024}, "sites": [["Sr", "24d", 0, 0.25, 0.25], ["Ti", "4a", 0, 0, 0], ["O", "8c", 0.25, 0.25, 0.25], ["O", "24e", 0.203, 0, 0]], "relaxed_in": "r²SCAN", "starting_structure": "a guess, made by putting other elements into a structure that a learned potential had relaxed, and scaling its cell"}, "ground_state": {"method": "r²SCAN", "program": "our DFT code", "energy_above_hull_meV_per_atom": 74, "magnetic_order": "none"}, "notes_on_the_results": {"notes": ["Charges from +2 to −4 were calculated, in a supercell of 60 atoms whose images lie 10.0 Å apart. There, at one mean-value k-point, away from Γ, VASP relaxed 27 defect structures with PBEsol, and then, with r²SCAN, the best at each charge that the defect held. A relaxation stops, often at its first step in the second functional, once it is predicted to gain under 4 meV more in the first or 8 meV in the second, and that gain is counted. One that runs out of steps may have up to 50 meV left. The size correction (after Kumagai and Oba) uses a static permittivity of 21.", "Aligned by the mean electrostatic potential, HSE06's valence-band top lies 0.73 eV below r²SCAN's, and its conduction-band bottom 0.30 eV above r²SCAN's, whose gap is 3.71 eV with the supercell's settings. Unless it is said below, a deep level stays put while those edges move, so its depth changes by that edge's shift.", "The level (−2/−3) isn't settled, since if the localised hole comes out too deep, it comes out too near the valence band. At the level (−3/−4) the hole is localised on a single O (one with 4 Sr neighbours). Its energy is taken from the orbital that it empties, in the distorted cell with that orbital filled, since r²SCAN would spread it out, and moves with the valence-band top from r²SCAN to HSE06.", "At a charge of −4, its 6 nearest O (at first 2.04 Å away) move about 0.7 Å outwards. At a charge of −2, with two unpaired electrons and 91% of the atoms' spin on six O, its 6 nearest O (at first 2.04 Å away) move about 0.65 Å outwards. At a charge of +1, with one unpaired electron and 67% of the atoms' spin on two O, one O atom nearby moves 2.7 Å, into the empty site, and then has 1 O at 1.50 Å, while one other O atom moves 1.8 Å, and 4 atoms have between them formed 2 O–O bonds of 1.49 Å. At a charge of +2, with two unpaired electrons and 74% of the atoms' spin on three O, one O atom nearby moves 1.9 Å, and then has 1 O at 1.42 Å, while one other O atom moves 1.8 Å, and 4 atoms have between them formed 2 O–O bonds of 1.42 Å. At a charge of −3 the defect has the localised hole. 88% of its orbital is on one O. The O's 4 bonds to Sr, of 2.47 Å, lengthen by 0.13 Å.", "At a charge of 0 it or the atoms near it can rearrange, but the best such structure that was found seems to miss being stable by 0.10 eV (which isn't settled) where it comes nearest: one O atom nearby moves 1.7 Å towards the site, and then has 2 O at 1.49 Å, while one other O atom moves 0.8 Å away from the site.", "These energies put the crystal 74 meV per atom above its competing phases of other formulas, so it is taken as level with them, which narrows the chemical potentials' range or fixes them.", "Where a closed shell's last filled and first empty orbitals lay close in energy and were at least partly localised, our DFT code relaxed it in r²SCAN both without spin and as a triplet. For the charge of +2, where they lay 0.21 eV apart, the triplet was then relaxed in VASP too, and there it lies 0.52 eV lower than the closed shell, and so takes its place. No state with opposed spins and no net moment was sought.", "This method gives each carrier all of its band edge's move from r²SCAN to HSE06, or none of it, though a carrier may really take a part. Carriers that several atoms near the defect share are given none, which may leave the calculated state too low at a charge of +2, +1, −1 and −2. So the energy at a charge of +2 or −2 turns on that, and isn't settled. That leaves the list of stable charges and the levels (+2/+1), (+1/−2) and (−2/−3) unsettled.", "The closed shell at a charge of 0 came out unstable beside a stable open one, from whose structure it wasn't started. So a lower form or spin of it may have been missed, and its energy and levels aren't settled. By this method a hole also traps itself in the perfect crystal, by 0.67 eV, so no more than the rest of its depth binds it to the defect.", "These numbers aren't settled, and are only for information. The charges that came out stable are +2, +1, −2, −3 and −4. With the Fermi level at the valence-band top, the formation energy came out at 3.41 eV at a charge of +2, 5.28 eV at 0 and 7.49 eV at −2. Counted from the valence-band top, the runs put the level (+2/+1) at 0.61 eV, the level (+1/−2) at 1.16 eV and the level (−2/−3) at 1.46 eV.", "O₂ is taken as no richer than at 1000 K and 1 bar, and all else is at 0 K. With the Fermi level near enough to the conduction-band bottom its energy is below zero, so it would form until it had pushed the Fermi level back. No growth is in equilibrium with so unstable a crystal. Its own atoms' chemical potentials are on average 0.07 eV higher than those that are used, and one element's may be many times that, which would shift the formation energies, but not the levels.", "The size correction reaches 2.6 eV, so the energy at a charge of −4 is less sure. By this method, the last hole at a charge of +2 is bound hardly more deeply, if at all, than one that traps itself in the perfect crystal, which gains 0.67 eV with its self-interaction avoided. So it may belong or pass to the host, and that charge may not be stable. Each charge's spin was chosen at a k-point that splits degenerate levels, and in PBEsol unless another came close there or a triplet was run as above, so a higher one may be the true one. Only the nearest neighbours are listed, so longer bonds may be left out. In such a compound of Ti, HSE06's gap may be too wide as well as too narrow, and the levels' depths err with it. The edges' error also passes into the formation energies of charged states, and of those with a shallow or localised carrier.", "Separate calculations, on this crystal or similar ones, suggest that, at a charge of −2, −3 or −4, the vacancy may have a lower structure than this search found, in which an atom of another element has left its own site for the empty one. So the values that this is estimated to change most aren't given, and others may be off by some tenths of an eV. The other values and notes are for the structures that were found, which may persist behind a barrier that wasn't calculated."]}, "run_times": {"this_property": ["Our DFT code, r²SCAN single point (15 atoms, 4×4×4 k-mesh): 6 s on 4 vCPUs (AMD EPYC).", "Our DFT code, HSE06 single point with band energies (15 atoms, 3×3×3 k-mesh, bands at 1 k-point): 20 s on 16 vCPUs (AMD EPYC).", "Our DFT code, r²SCAN single point with band energies (15 atoms, 4×4×4 k-mesh, bands at 4 k-points): 7 s on 4 vCPUs (AMD EPYC).", "Our DFT code, r²SCAN DFPT Γ-point phonons, permittivity and Born charges with their ground state (15 atoms, 4×4×4 k-mesh, further k-points of its own for the field's response): 46 s on 16 vCPUs (AMD EPYC).", "pydefect, finite-size charge corrections, 37 runs: 2 to 5 s each on 4 vCPUs, summing to 99 s.", "Our DFT code, r²SCAN relaxation of a supercell's atoms, to compare its spins, 2 runs (59 atoms, 1 k-point): 62 s (2 steps) and 3.9 min (spin-polarised, 5 steps) on 4 vCPUs (Intel Xeon).", "Its runs, timed or not, include those on the perfect crystal, and any on an element, but not those behind its hull of competing phases."]}}